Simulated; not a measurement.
{"subject": "a clean grain boundary", "material": "Sn (β-tin)", "boundary": "(701)[010] symmetric tilt boundary", "method": "Plane-wave PAW DFT in our DFT code, at 0 K, without vibrations or spin–orbit coupling. The cell is a periodic bicrystal of 80 atoms, with two equivalent boundaries about 16 Å apart. r²SCAN relaxed its atoms (to 0.01 eV/Å, from a shaken start in place of the program's test for saddles) and its third vector, with the other two held at r²SCAN's bulk lattice. The boundary's energy is the bicrystal's excess over the perfect crystal, on the same k-points in the plane. The work of separation is the energy to part one boundary into two faces in the same repeat, so it has no plastic work and no larger reconstruction. The faces are as the cut leaves them, and may keep part of the boundary. r²SCAN relaxed the faces on a coarser mesh, and their energy is on the bicrystal's. The values in PBEsol and RPBE are single points on r²SCAN's structures, scaled evenly to each method's own bulk volume. The bicrystal's mesh has 78 k-points, a Gaussian smearing of 0.15 eV is extrapolated to none, and the smooth cutoff's middle is 450 eV in r²SCAN, 450 eV in PBEsol and 450 eV in RPBE. The search for lower electronic states was on for these energies.", "search": "Potentials only proposed the structures. 13,107 trials, many with annealing, varied the grains' slide and the boundary's number of atoms, in repeats of up to 2 coincidence cells. Most ran on the learned potential NEP89, and the learned potential PET-MAD ranked the best. The first two searches, which were independent, ended on the same energy. r²SCAN relaxed 4 candidates, and this is the lowest that ended soundly, or the simplest within 0.003 J/m² plus 0.7% of it. The cut is the weakest that the potential found among 48 flat and wavy ones.", "lab_check": "This sort missed its lab check, of clean boundaries in metals. The median of three of our higher-energy boundaries stood for a polycrystal. The energies were measured hot, and ours are at 0 K. Works of separation are unchecked.", "our_tests": "These are of samples from all our crystals. Of 62 boundaries searched again, about three times as long and from other seeds, 4 fell by 3 to 5% in energy and no other by over 1%. In 30, grains 1.7 times as thick changed the energy by 1.3% on average (at most 6.5%), and the excess volume by 0.03 Å (10% of its mean). Relaxing 13 again, with no symmetry and the program's own tolerances and test for saddles, left 12 within 0.5%, while one grain of the other transformed. On six, VASP's r²SCAN was within 3% of our DFT code's in the work of separation, and in the energy within 4%, or 0.003 J/m² for a twin of 0.02.", "doubts": ["In our r²SCAN single points α-tin lies about 0.12 eV an atom below β-tin, and the simple hexagonal form only 0.006 above, so open or wide cores may be favoured.", "Some of these results are doubtful; see the notes after them."], "geometry": {"relation": "The upper grain is the lower one turned by 180° about the boundary's normal.", "disorientation_deg": 29, "lower_grain's_directions": {"x": "[010]", "y": "[-107]"}, "r²SCAN_lattice_constants_A": [5.883, 5.883, 3.189], "in_series": ["symmetric tilt about [010], at 151° (the tilt angle, which is 0° on (001))"]}, "boundary_energy_J_m2": {"r²SCAN": 0.223, "PBEsol": 0.269, "RPBE": 0.183}, "work_of_separation_J_m2": {"r²SCAN": 0.71, "PBEsol": 0.8, "RPBE": 0.38}, "agreement": "The methods agree on the sign of the boundary's energy, and span 39% of r²SCAN's value. The methods agree on the sign of the work of separation, and span 59% of r²SCAN's value.", "r²SCAN_plain_faces": {"about": "r²SCAN relaxed the perfect crystal's slab, 14 Å thick or more and in its smallest repeat, at the flat cut on this plane that the potential found weakest. Where the grains' planes differ, it's the mean of their two slabs. The work to those faces is the work of that cleaving less the boundary's energy. ", "work_of_cleaving_the_perfect_crystal_J_m2": 0.93, "work_of_separation_to_those_faces_J_m2": 0.71}, "r²SCAN_form": {"about": "A bond joins atoms within 4.12 Å. An atom is disturbed if its nearest shells, of twelve or more atoms, lie, as a root mean square, over a tenth of the shortest bond from their places in either grain. A hole's radius is the distance from its middle to the nearest nucleus. Counts are for one boundary.", "excess_volume_A3_per_A2": 0.14, "repeat_in_coincidence_cells": 1, "repeat's_area_A2": 67.9, "the_boundary's_plane_is": "no mirror or glide plane", "disturbed_atoms_per_nm2": 33.9, "net_bonds_missing_per_nm2": 5.9, "bonds_cut_in_separation_per_nm2": 26.5, "shortest_distances_A": {"bicrystal": {"Sn–Sn": 2.97}, "bulk": {"Sn–Sn": 3.05}}, "roomiest_hole's_radius_A": {"bicrystal": 2.53, "bulk": 2.27}}, "r²SCAN_sites": {"about": "The 12 most disturbed of the boundary's unlike sites, and then the bulk's.", "columns": ["element", "height_over_the_boundary_A", "in_each_repeat", "bonds", "shortest_bond_A", "mean_bond_A", "voronoi_volume_A3", "bader_charge_e"], "rows": [["Sn", 1.25, 1, 11, 2.97, 3.47, 26.7, -0.01], ["Sn", -0.53, 1, 9, 2.97, 3.3, 26.2, -0.02], ["Sn", -0.37, 1, 9, 2.97, 3.32, 26.7, -0.01], ["Sn", 0.84, 1, 12, 3.03, 3.57, 29.4, 0.03], ["Sn", -1.88, 1, 10, 2.99, 3.42, 27.4, -0.03], ["Sn", -0.77, 1, 10, 3.05, 3.5, 30.2, 0.04], ["Sn", 0.95, 1, 11, 2.97, 3.47, 26.8, 0.0], ["Sn", 0.04, 1, 9, 2.98, 3.49, 30.4, 0.0], ["Sn", -2.07, 1, 9, 3.0, 3.35, 28.6, 0.0], ["Sn", 2.56, 1, 9, 2.97, 3.3, 27.0, 0.01], ["Sn", 1.57, 1, 9, 3.02, 3.36, 28.9, -0.01], ["Sn", -2.24, 1, 10, 3.02, 3.4, 28.3, 0.02], ["Sn", "bulk", null, 10, 3.05, 3.37, 27.6, 0.0]]}, "r²SCAN_other_forms": [{"repeat_in_coincidence_cells": 1, "boundary_energy_J_m2": 0.231, "excess_volume_A3_per_A2": 0.23}], "r²SCAN_structure": {"about": "The relaxed bicrystal, in Cartesian Å. One boundary lies at z = 16.40, and the other at about 0.", "cell": [[5.883, 0.0, 0.0], [2.942, 11.541, 0.0], [0.0, 0.0, 32.798]], "atoms": ["Sn 2.94 11.38 0.04", "Sn 2.94 5.53 0.84", "Sn 5.88 2.74 0.95", "Sn 2.94 2.45 1.25", "Sn 5.88 5.70 1.57", "Sn 2.94 8.11 2.56", "Sn 5.88 8.77 2.63", "Sn 2.94 11.22 3.05", "Sn 2.94 0.20 3.24", "Sn 5.88 2.66 4.06", "Sn 2.94 3.46 4.23", "Sn 5.88 5.77 4.61", "Sn 2.94 6.40 5.00", "Sn 5.88 8.83 5.66", "Sn 2.94 9.63 5.71", "Sn 2.94 0.42 6.28", "Sn 5.88 1.10 6.65", "Sn 2.94 3.45 7.27", "Sn 5.88 4.22 7.42", "Sn 2.94 6.52 8.03", "Sn 5.88 7.24 8.21", "Sn 2.94 9.65 8.77", "Sn 5.88 10.36 8.92", "Sn 5.88 1.13 9.68", "Sn 2.94 1.86 9.86", "Sn 5.88 4.27 10.47", "Sn 2.94 4.93 10.75", "Sn 5.88 7.29 11.26", "Sn 2.94 8.00 11.30", "Sn 5.88 10.48 11.93", "Sn 2.94 11.10 12.37", "Sn 5.88 2.59 12.94", "Sn 2.94 1.85 12.97", "Sn 2.94 5.40 13.72", "Sn 5.88 5.95 14.16", "Sn 2.94 8.42 14.33", "Sn 5.88 8.99 14.52", "Sn 2.94 0.32 15.63", "Sn 5.88 3.09 15.87", "Sn 2.94 3.48 16.02", "Sn 5.88 0.16 16.43", "Sn 5.88 6.01 17.24", "Sn 2.94 8.80 17.35", "Sn 5.88 9.09 17.64", "Sn 2.94 5.84 17.97", "Sn 5.88 3.43 18.96", "Sn 2.94 2.77 19.03", "Sn 5.88 0.32 19.45", "Sn 5.88 11.34 19.64", "Sn 2.94 8.88 20.45", "Sn 5.88 8.08 20.63", "Sn 2.94 5.77 21.01", "Sn 5.88 5.14 21.40", "Sn 2.94 2.71 22.06", "Sn 5.88 1.91 22.11", "Sn 5.88 11.12 22.68", "Sn 2.94 10.44 23.05", "Sn 5.88 8.09 23.67", "Sn 2.94 7.32 23.82", "Sn 5.88 5.02 24.43", "Sn 2.94 4.30 24.61", "Sn 5.88 1.90 25.17", "Sn 2.94 1.18 25.32", "Sn 2.94 10.41 26.08", "Sn 5.88 9.68 26.26", "Sn 2.94 7.27 26.87", "Sn 5.88 6.61 27.15", "Sn 2.94 4.25 27.66", "Sn 5.88 3.54 27.69", "Sn 2.94 1.06 28.33", "Sn 5.88 0.44 28.77", "Sn 2.94 8.95 29.34", "Sn 5.88 9.69 29.37", "Sn 5.88 6.14 30.12", "Sn 2.94 5.59 30.56", "Sn 5.88 3.12 30.73", "Sn 2.94 2.55 30.92", "Sn 5.88 11.23 32.03", "Sn 2.94 8.45 32.27", "Sn 5.88 8.06 32.42"]}, "notes_on_the_results": {"doubts": ["The grains are distorted even in their middles (an atom's neighbours lie up to 0.14 Å from their places), so the two boundaries interact. ", "Its other forms may differ from it only in their grains' thickness.", "58% of the cell's atoms fit neither grain, so this is a wide layer, perhaps of another phase, whose energy needn't be a sharp boundary's and may depend on the cell.", "So small an energy is sensitive to the k-points. "]}, "run_times": ["search for the boundary's low forms, on the learned potential NEP89 (in LAMMPS) and the learned potential PET-MAD, 4 runs: 714 to 965 s each on 16 vCPUs (AMD EPYC, Intel Xeon).", "r²SCAN relaxation of the bulk, in our DFT code (2 atoms): 117 s on 16 vCPUs (AMD EPYC).", "r²SCAN relaxation of one form of the boundary, with single points of it and of the perfect crystal, in our DFT code, 4 runs (72 to 80 atoms): 510 to 838 s each on 16 vCPUs (AMD EPYC, Intel Xeon).", "r²SCAN single points of the bicrystal and the perfect crystal, in our DFT code, 2 runs (72 to 80 atoms): 1,316 to 1,762 s each on 16 vCPUs (Intel Xeon).", "search for the weakest cut, on the learned potential PET-MAD (80 atoms): 69 s on 16 vCPUs (Intel Xeon).", "r²SCAN relaxation and single point of the cleaved cell, in our DFT code, 2 runs (36 to 80 atoms): 213 to 881 s each on 16 vCPUs (AMD EPYC, Intel Xeon).", "PBEsol relaxation of the bulk, in our DFT code (2 atoms): 77 s on 16 vCPUs (AMD EPYC).", "PBEsol single points of the bicrystal and the perfect crystal, in our DFT code (40 atoms): 638 s on 16 vCPUs (AMD EPYC).", "PBEsol single point of the cleaved cell, in our DFT code (80 atoms): 725 s on 16 vCPUs (Intel Xeon).", "RPBE relaxation of the bulk, in our DFT code (2 atoms): 103 s on 16 vCPUs (AMD EPYC).", "RPBE single points of the bicrystal and the perfect crystal, in our DFT code (40 atoms): 1,277 s on 16 vCPUs (Intel Xeon).", "RPBE single point of the cleaved cell, in our DFT code (80 atoms): 358 s on 16 vCPUs (AMD EPYC).", "search for the perfect crystal's weakest flat cut, on the learned potential PET-MAD (36 atoms): 26 s on 8 vCPUs (AMD EPYC)."]}